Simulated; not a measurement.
{"formula": "Sr4CaTa3O12", "space_group": "Im-3m", "property": "optical response and colour of a metal", "method": {"name": "r²SCAN", "program": "dft", "known_error": "In our tests on 21 metals, its reflectance near 633 nm missed the measured one by 4 percentage points in the median, but by 19 to 28 in copper, TiN and AuAl₂, and in an earlier test by 38 in VN."}, "notes": ["The spectrum is that of independent particles, without local fields or spin–orbit coupling. The free electrons' damping isn't calculated, but taken as 0.1 eV. The transitions between bands are smeared by 0.1 eV, and their lifetimes, which would smooth peaks and dips, are left out.", "A reflectance is a flat surface's at normal incidence, and the colour is that of its mirror reflection in daylight. They and ε are means over polarisations. The film is free-standing and has that mean ε, and the sunlight is AM1.5G. The sphere is far smaller than the wavelength, and a value for a range is a mean over photon energy.", "The lowest plasmon is taken as the first energy at which ε₁ rises through zero with an ε₂ under 2, or under 5 if that zero is sharp. The strongest peak of energy loss can lie far higher."], "caution": "The crystal's structure or ground state is in some doubt; see the notes after the results.", "structure": {"cell": {"a": 8.185}, "sites": [["Sr", "8c", 0.25, 0.25, 0.25], ["Ca", "2a", 0, 0, 0], ["Ta", "6b", 0, 0.5, 0.5], ["O", "12d", 0.25, 0, 0.5], ["O", "12e", 0.266, 0, 0]], "relaxed_in": "r²SCAN", "starting_structure": "a calculated one from the Alexandria database"}, "values": {"unscreened_plasma_energy_of_free_electrons_eV": 2.27, "lowest_plasmon_eV": 1.12, "interband_onset_eV": null, "width_of_clear_window_above_plasmon_eV": 3.77, "reflectance_percent": {"450 nm": 10, "550 nm": 7, "633 nm": 8, "650 nm": 8}, "permittivity_at_633_nm": {"ε1": 3.1, "ε2": 0.84}, "interband_ε2": {"0.5 eV": 0.61, "0.75 eV": 0.01, "1 eV": 0.0, "1.25 eV": 0.01, "1.5 eV": 0.08, "2 eV": 0.8, "3 eV": 0.01, "5 eV": 1.7}, "colour_CIELAB": {"L*": 33, "a*": 3, "b*": -8, "C*": 9}, "sunlight_absorbed_by_an_opaque_piece_percent": 80, "daylight_through_a_10_nm_film_percent": 95, "absorption_of_a_small_sphere_in_water_um2_per_um3": {"400 to 700 nm": 1.4, "700 to 1350 nm": 3.8}, "mean_interband_ε2_from_800_to_2500_nm": 0.07}, "ground_state": {"method": "r²SCAN", "program": "dft", "energy_above_hull_meV_per_atom": 95, "magnetic_order": "none"}, "notes_on_the_results": {"notes": ["With the transitions between bands, the lowest plasmon lies at 1.12 eV, where the mean ε₁ rises through zero and ε₂, with the free electrons' part, is 0.36.", "Up to 8 eV, the mean ε₂ of the transitions between bands has local peaks of 0.80 at 2.0 eV, 5.2 at 5.4 eV and 6.2 at 6.3 eV. It is already over 1 at 0.3 eV, the lowest energy that is looked at, so no onset is given. But it falls under 1 higher up. Counting only energies below 5 eV, it stays there longest from 0.42 eV, and that stretch ends at 4.89 eV. It stays under 1 from the plasmon up to 4.89 eV, which is a clear window of 3.77 eV.", "Between 0.5 and 5 eV, a small sphere of it in water absorbs with its most prominent peak at 0.84 eV, where its cross-section for each volume is 105 μm² per μm³ and ε is −3.5 + 0.86i. The sphere's plasmon needs ε₁ near −3.5 and a small ε₂.", "The remaining notes are on the crystal's structure and ground state.", "The ground state's Fermi level lies about 0.4 eV above a gap of about 3.7 eV, with 1 electron between them for every 20 atoms. A functional without exact exchange, or a high symmetry, can spread out a carrier that the real crystal traps."]}, "run_times": {"this_property": ["r²SCAN single point with independent-particle optics (20 atoms, 6×6×6 k-mesh, 208 bands, k·p interpolation between the k-points): 89 s on 4 vCPUs (Intel Xeon)."]}}